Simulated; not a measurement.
{"formula": "BiSCl", "space_group": "Pnma", "property": "orbital make-up of the electronic states", "method": {"name": "r²SCAN+rVV10, with Löwdin's projections of the states", "program": "our DFT code", "known_error": "In our tests on 61 crystals, our DFT code and VASP agreed within 0.05 eV on a centre and 1 point on a share nine times in ten, but another choice of orbitals often changes a share by 10 to 60% of itself, and typically moves a centre by 0.1 eV, or by 0.3 for an early metal's d and 0.7 for a metal's p."}, "notes": ["Our DFT code projects the states on free atoms' orbitals, made orthogonal by Löwdin's method, and our own script averages over energy, so counts and shares are approximate.", "A shell's centre is the mean energy of the middle 80% of its filled states, over all its element's atoms, and its marks are the means around their 10% and 90% points. Its count includes its share of the bonds, so a formally empty shell has one too.", "Energies are from the valence-band top, and states are counted down to −17 eV. A shell may have gaps between its marks, so its centre is a mean and needn't be a level. Weight in a distant band can pull a mark far out, and the centre too.", "The shares of the highest filled and the lowest empty state are means over any states that are degenerate with them. Those within 0.3 eV can differ, since a flatter band nearby can outweigh that state.", "The rest of the states lies in shells that aren't named, such as most elements' outer s, or in no orbital, as between the atoms.", "These states are calculated without spin–orbit coupling, which would split Bi 6p.", "The remaining notes are on the crystal's structure and ground state.", "Without spin–orbit coupling, the gap in r²SCAN+rVV10 of a compound of Pb, Bi or Po can be far wider than the real one, as it is in PbTe and Bi₂Te₃.", "With spin–orbit coupling a gap in r²SCAN+rVV10 is usually too narrow, so it needn't be nearer the real one than the gap without."], "structure": {"cell": {"a": 7.815, "b": 3.99, "c": 9.898}, "sites": [["Bi", "4c", 0.1394, 0.25, 0.1342], ["S", "4c", 0.3225, 0.25, 0.451], ["Cl", "4c", 0.0175, 0.25, 0.6909]], "relaxed_in": "r²SCAN+rVV10", "starting_structure": "a measured one from the Crystallography Open Database"}, "values": {"filled_shells": {"Bi 6s": {"electrons_per_atom": 1.9, "centre_eV": -9.58, "lower_mark_eV": -13.3, "upper_mark_eV": -3.3}, "Bi 6p": {"electrons_per_atom": 2.1, "centre_eV": null, "lower_mark_eV": null, "upper_mark_eV": -1.1}, "S 3p": {"electrons_per_atom": 4.6, "centre_eV": -1.9, "lower_mark_eV": -5.1, "upper_mark_eV": -0.5}, "Cl 3p": {"electrons_per_atom": 5.5, "centre_eV": -2.22, "lower_mark_eV": -3.9, "upper_mark_eV": -0.9}}, "shares_within_0.3_eV_of_the_valence_band_top_percent": {"S 3p": 73, "Cl 3p": 9, "Bi 6s": 9, "Bi 6p": 7, "the rest": 2}, "shares_within_0.3_eV_of_the_conduction_band_bottom_percent": {"Bi 6p": 72, "Cl 3p": 7, "S 3p": 5, "Bi 6s": 1, "the rest": 16}, "shares_of_the_highest_filled_state_percent": {"S 3p": 77, "Bi 6s": 11, "Bi 6p": 8, "Cl 3p": 3, "the rest": 1}, "shares_of_the_lowest_empty_state_percent": {"Bi 6p": 72, "Cl 3p": 8, "S 3p": 4, "the rest": 15}}, "ground_state": {"method": "r²SCAN+rVV10", "program": "our DFT code", "energy_above_hull_meV_per_atom": 0, "magnetic_order": "none"}, "notes_on_the_results": {"notes": ["Part of Bi 6p lies far down, among the s bands, which pull its lower mark down to −12.5 eV, and can pull its centre too, which comes out at −3.93 eV, so neither is given as a value."]}, "run_times": {"this_property": ["Our DFT code, r²SCAN+rVV10 single point with density of states (12 atoms, 84 k-points, 588-point k-mesh for the density of states): 22 s on 16 vCPUs (AMD EPYC)."]}}